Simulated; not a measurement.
{"formula": "C6H6N9Na3O3", "space_group": "P-62c", "property": "spin–orbit splittings at the band edges", "method": {"name": "r²SCAN with spin–orbit coupling", "program": "dft", "known_error": "In our tests on 11 semiconductors with no atom heavier than tellurium, r²SCAN's split-off energies were typically 5% under the measured ones (in Carrier and Wei, arXiv:cond-mat/0403409), while its gaps are usually too narrow, and its spin splittings have had only one test against measurement (Sakano et al., arXiv:1205.3005)."}, "notes": ["The bands, and so the gap, were made self-consistent with spin–orbit coupling, with no atom moved.", "The remaining notes are on the crystal's structure and ground state.", "The gap in r²SCAN+rVV10 is typically 20 to 30% too narrow, by our tests."], "values": {"r²SCAN_gap_without_the_coupling_eV": 4.22, "r²SCAN_gap_with_the_coupling_eV": 4.22, "valence_top_at": "M", "conduction_bottom_at": "Γ", "valence_spin_splitting_meV": 0, "valence_spin_splitting_coefficient_α_eV_Å": "under 0.05", "conduction_spin_splitting_meV": 0}, "structure": {"cell": {"a": 10.169, "c": 6.396}, "sites": [["Na", "6g", 0.4052, 0, 0], ["C", "6h", 0.0615, 0.1485, 0.25], ["C", "6h", 0.1247, 0.7359, 0.25], ["O", "6h", 0.464, 0.2016, 0.25], ["N", "6h", 0.0838, 0.6059, 0.25], ["N", "6h", 0.118, 0.301, 0.25], ["N", "6h", 0.155, 0.0909, 0.25], ["H", "6h", 0.3564, 0.1785, 0.25], ["H", "6h", 0.5228, 0.3112, 0.25]], "relaxed_in": "r²SCAN+rVV10", "starting_structure": "a calculated one from the Materials Project"}, "ground_state": {"method": "r²SCAN+rVV10", "program": "dft", "energy_above_hull_meV_per_atom": 117, "magnetic_order": "none"}, "notes_on_the_results": {"notes": ["Without the coupling, neither edge is a threefold level that lies clear of the other bands, so no split-off energy is given.", "Spins at the valence edge: the band's two branches lie within 1 meV of each other. Near M they have no splitting that is linear in k, or one with a coefficient under 0.05 eV Å.", "Spins at the conduction edge: the band's two branches lie within 1 meV of each other. At Γ the level is fourfold, or nearly, so no one linear coefficient describes it."]}, "run_times": {"this_property": ["r²SCAN single point (54 atoms, 36 k-points): 29 s on 4 vCPUs (AMD EPYC).", "r²SCAN single point (54 atoms, 96 k-points): 16 s on 16 vCPUs (AMD EPYC).", "r²SCAN single point with band energies, 2 runs (54 atoms, 36 k-points): 17 s (bands at 12 k-points) and 27 s (bands at 32 k-points) on 16 vCPUs (AMD EPYC).", "r²SCAN+SOC single point with band energies (54 atoms, 36 k-points, with a search for the band edges over many further k-points): 93 s on 16 vCPUs (AMD EPYC).", "Together these used 43 vCPU-minutes."]}}